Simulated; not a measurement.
{"material": "amorphous SiO₂/largely crystalline HfO₂ with an oxide layer of 50% Ba and 50% Tl", "family": "dipole layers between amorphous silica and largely crystalline hafnia", "design": {"dopant": "Tl", "codopant": "Ba", "share": 50}, "added_cations_1e14_per_cm2": {"Ba": 3.63, "Tl": 3.63}, "method": "Learned potentials made this structure. NEP89 quenched the two films, and PET-MAD relaxed them, and then, with every mass set to 25 u, melted the middle of the stack at 5000 K, held it at 3200 K for 4.5 ps, cooled it to 1400 K in 9 ps and then to 100 K, and relaxed it. r²SCAN at 500 eV (PAW, Γ point, dipole correction) then relaxed it for up to 12 steps, towards 0.12 eV/Å. Atoms tagged 0 stayed where the potentials put them, and those tagged 2 moved as one body. The undoped stacks' and crystalline oxides' values were calculated beforehand in the DFT code, with the same PAW files. A threshold shift is the vacuum step of a blank, which is the same stack with a layer of HfO₂, less this stack's.", "check_against_measurements": "This method missed its check: for six elements, differences between mean shifts were 0.32 V off, where 0.25 was allowed and predicting no change gives 0.44. That supports a large change's direction, and not its size. The other quantities are unchecked. No measured shift was compared for Ba. No measured shift was compared for Tl.", "limits": "There is no silicon channel, gate metal or fixed charge, and the layer was put at the interface by hand. The potentials have no explicit long-range electrostatics. PET-MAD's energies favour large dipoles more than r²SCAN's do, so it probably exaggerates differences between layers. The slab's free faces can set its gap. The melt's height is fixed by an assumed volume for each oxide, which the added thickness mostly repeats.", "note": "This is one small glass. Its step scatters from glass to glass by 0.6 to 1.2 V, depending on the layer, so only the mean of many is a prediction. A state's shares are as the DFT code divides it among the atoms, and another division would give other shares.", "zero_of_the_shifts": "The blank only adds HfO₂ to HfO₂, which should shift nothing, yet its vacuum step lies 0.26 ± 0.05 V from that of the stack with no layer, for an unknown cause. So the zero of these shifts is unsure by about that much, and those from the blank were mostly more negative than the measured ones.", "threshold_shift_of_all_cells_V": {"mean": -1.198, "standard_error": 0.087, "cells": 123, "mean_from_the_stack_with_no_layer": -0.944}, "r2SCAN": {"vacuum_step_hafnia_less_silica_eV": 0.404, "slab_gap_eV": 2.651, "highest_filled_state_shares": {"Si": 0.0, "O": 0.93, "Hf": 0.04, "Ba": 0.0, "Tl": 0.03}, "lowest_empty_state_shares": {"Si": 0.01, "O": 0.29, "Hf": 0.06, "Ba": 0.05, "Tl": 0.59}, "threshold_shift_V": -2.187, "largest_force_left_eV_per_angstrom": 0.097, "dopants": {"Ba": {"effective_coordination_number": 4.59, "oxygen_bond_angstrom": 2.652, "share_of_its_oxygens_on_Si": 0.58, "share_of_its_oxygens_on_Hf": 0.53}, "Tl": {"effective_coordination_number": 3.34, "oxygen_bond_angstrom": 2.473, "share_of_its_oxygens_on_Si": 0.77, "share_of_its_oxygens_on_Hf": 0.23}}, "Si_O_Si_bridges": 44, "oxygens_on_one_Si": 8, "O_O_bonds": 0}, "structure_from_the_learned_potentials": {"cell_angstrom": [10.5, 10.5, 30.0], "elements": "Si Si Si O O Si O Si O O O O O Si O Si O Si O O O Si O O Si O O O O O Si Si Si O Si Si O Si O O O O Si O Si O O O O O Si Si O O O Si Si O O O Si O O Si O O O O O O O O O O Hf O Hf Hf Hf O O Hf O O O O O O Hf Hf O Hf Hf O O Hf Hf O O Hf Hf Hf O O O Hf O Hf O Hf Hf O O O O O Hf O O Hf O O O O O O O O O O Hf O O O O O Hf O O Hf O O O Hf O O O Ba Ba Tl O O O Tl Tl Ba Ba Tl", "tags": "01111111100001010101110111110010001100111110011111000000000100001001011121112222112112211221212212122121211122121112112211112121121122212122222111111111111111", "positions_angstrom": [[6.223, 4.49, 6.8], [5.938, 4.254, 9.882], [8.371, 2.632, 10.812], [3.365, 1.989, 12.822], [8.769, 8.236, 13.035], [1.1, 5.709, 11.032], [0.944, 5.016, 9.565], [10.172, 7.642, 12.543], [3.174, 4.041, 14.986], [4.187, 0.811, 6.149], [7.568, 8.087, 6.251], [6.368, 3.982, 8.328], [7.666, 4.291, 6.052], [2.209, 7.774, 14.39], [9.73, 7.758, 7.732], [4.586, 1.118, 12.323], [4.166, 2.169, 8.344], [7.435, 1.347, 13.435], [9.373, 4.705, 7.986], [7.778, 1.975, 14.842], [4.577, 10.018, 12.79], [3.804, 8.839, 11.981], [4.89, 8.663, 6.604], [0.68, 7.432, 13.809], [7.582, 9.12, 12.271], [4.575, 3.744, 10.498], [7.202, 10.184, 11.067], [8.473, 1.914, 12.262], [3.679, 10.112, 8.443], [10.27, 10.38, 7.46], [7.483, 0.139, 9.537], [9.988, 9.17, 8.474], [6.169, 7.696, 7.06], [6.127, 0.39, 8.625], [6.005, 7.451, 10.221], [2.816, 5.103, 16.181], [9.416, 6.224, 5.703], [9.2, 7.764, 6.198], [9.755, 3.364, 10.381], [10.178, 6.244, 11.702], [3.3, 7.76, 13.115], [0.139, 8.821, 11.528], [1.427, 8.63, 10.565], [8.571, 9.499, 9.151], [10.389, 3.931, 8.999], [4.609, 8.096, 10.782], [8.201, 1.572, 9.6], [7.176, 3.703, 10.813], [1.916, 7.091, 10.67], [7.372, 10.189, 13.484], [9.216, 4.729, 6.356], [3.746, 9.859, 6.823], [6.428, 7.874, 8.684], [5.076, 3.48, 6.194], [2.205, 9.547, 6.282], [0.645, 10.102, 6.127], [0.906, 2.618, 6.457], [0.977, 9.071, 9.094], [0.717, 1.18, 5.655], [1.901, 4.774, 12.038], [3.995, 2.358, 6.723], [5.842, 6.102, 6.762], [2.51, 2.918, 6.331], [4.596, 0.791, 9.106], [4.576, 0.94, 10.687], [0.59, 2.769, 8.077], [10.373, 3.712, 5.78], [2.569, 9.556, 11.216], [10.183, 8.895, 5.432], [6.944, 7.798, 11.522], [5.928, 1.81, 12.928], [5.91, 5.862, 10.217], [9.8, 4.695, 22.746], [8.025, 3.36, 20.488], [8.024, 4.816, 18.986], [2.797, 8.905, 18.887], [1.051, 0.56, 23.039], [6.3, 8.469, 24.136], [2.796, 3.222, 24.138], [6.3, 9.943, 22.747], [8.07, 4.598, 16.984], [9.748, 2.194, 20.393], [6.299, 1.97, 22.554], [1.015, 0.823, 20.908], [4.535, 8.618, 20.782], [4.548, 1.926, 24.511], [1.049, 1.931, 24.512], [4.561, 0.827, 20.909], [6.324, 2.204, 20.375], [9.799, 3.224, 24.139], [2.801, 9.945, 22.753], [9.811, 7.435, 20.415], [6.296, 3.221, 24.138], [2.808, 3.623, 18.897], [1.049, 7.179, 24.512], [9.802, 8.473, 24.14], [4.512, 10.053, 19.365], [2.8, 1.973, 22.553], [4.571, 6.087, 20.869], [4.549, 0.559, 23.038], [4.547, 5.807, 23.032], [8.034, 9.97, 18.863], [6.302, 7.219, 22.549], [10.09, 8.797, 18.797], [8.045, 1.926, 24.51], [1.097, 10.049, 19.368], [6.31, 6.136, 18.878], [2.805, 2.272, 20.424], [8.05, 7.176, 24.505], [1.048, 5.812, 23.036], [6.309, 7.45, 20.414], [1.045, 4.373, 24.565], [8.061, 6.107, 20.855], [1.039, 3.327, 20.649], [2.75, 6.14, 19.024], [4.548, 4.367, 24.56], [1.1, 4.792, 19.162], [0.994, 6.062, 20.869], [9.805, 1.975, 22.555], [2.8, 8.471, 24.138], [8.107, 9.204, 17.082], [2.652, 6.58, 15.37], [9.798, 6.132, 18.844], [6.178, 3.598, 18.764], [8.047, 4.368, 24.561], [8.06, 8.596, 20.376], [9.802, 9.945, 22.752], [8.06, 0.85, 20.85], [2.794, 0.862, 18.925], [6.298, 4.692, 22.746], [2.792, 7.484, 20.467], [9.871, 3.594, 18.822], [4.551, 7.174, 24.505], [2.798, 7.222, 22.552], [9.81, 7.225, 22.552], [4.565, 3.339, 20.66], [8.048, 5.807, 23.034], [1.072, 8.617, 20.799], [2.796, 4.695, 22.75], [8.049, 0.557, 23.039], [4.551, 9.616, 24.563], [8.048, 9.617, 24.564], [1.052, 9.621, 24.568], [4.483, 4.852, 19.184], [2.067, 9.168, 15.133], [9.824, 0.847, 18.798], [4.194, 5.12, 17.072], [9.927, 7.452, 16.63], [4.292, 4.903, 12.71], [1.392, 2.963, 13.784], [6.053, 8.816, 18.804], [1.37, 4.874, 16.936], [6.269, 0.819, 18.844], [6.181, 7.674, 16.676], [2.307, 2.545, 10.47], [9.721, 2.708, 16.511], [5.946, 3.292, 16.279], [3.581, 0.169, 15.778]]}, "structure_after_r2SCAN": {"cell_angstrom": [10.5, 10.5, 30.0], "elements": "Si Si Si O O Si O Si O O O O O Si O Si O Si O O O Si O O Si O O O O O Si Si Si O Si Si O Si O O O O Si O Si O O O O O Si Si O O O Si Si O O O Si O O Si O O O O O O O O O O Hf O Hf Hf Hf O O Hf O O O O O O Hf Hf O Hf Hf O O Hf Hf O O Hf Hf Hf O O O Hf O Hf O Hf Hf O O O O O Hf O O Hf O O O O O O O O O O Hf O O O O O Hf O O Hf O O O Hf O O O Ba Ba Tl O O O Tl Tl Ba Ba Tl", "tags": "01111111100001010101110111110010001100111110011111000000000100001001011121112222112112211221212212122121211122121112112211112121121122212122222111111111111111", "positions_angstrom": [[6.223, 4.49, 6.8], [5.935, 4.26, 9.894], [8.379, 2.637, 10.805], [3.433, 1.996, 12.773], [8.772, 8.186, 13.006], [1.132, 5.693, 10.991], [0.976, 5.002, 9.519], [10.159, 7.582, 12.469], [3.106, 3.675, 15.118], [4.187, 0.811, 6.149], [7.568, 8.087, 6.251], [6.368, 3.982, 8.328], [7.666, 4.291, 6.052], [2.203, 7.567, 14.291], [9.73, 7.758, 7.732], [4.643, 1.093, 12.31], [4.166, 2.169, 8.344], [7.485, 1.36, 13.429], [9.373, 4.705, 7.986], [7.783, 2.034, 14.82], [4.614, 10.003, 12.761], [3.814, 8.857, 11.938], [4.89, 8.663, 6.604], [0.674, 7.307, 13.702], [7.604, 9.117, 12.26], [4.581, 3.733, 10.512], [7.213, 10.192, 11.066], [8.512, 1.917, 12.246], [3.679, 10.112, 8.443], [10.27, 10.38, 7.46], [7.483, 0.144, 9.537], [9.988, 9.17, 8.474], [6.169, 7.696, 7.06], [6.127, 0.39, 8.625], [6.0, 7.447, 10.217], [2.815, 4.98, 16.066], [9.416, 6.224, 5.703], [9.2, 7.764, 6.198], [9.759, 3.373, 10.375], [10.167, 6.222, 11.574], [3.276, 7.799, 13.046], [0.145, 8.807, 11.517], [1.437, 8.626, 10.559], [8.571, 9.499, 9.151], [10.389, 3.931, 8.999], [4.613, 8.13, 10.728], [8.2, 1.578, 9.591], [7.185, 3.708, 10.802], [1.929, 7.089, 10.634], [7.464, 10.197, 13.476], [9.216, 4.729, 6.356], [3.746, 9.859, 6.823], [6.428, 7.874, 8.684], [5.076, 3.48, 6.194], [2.205, 9.547, 6.282], [0.645, 10.102, 6.127], [0.906, 2.618, 6.457], [0.977, 9.071, 9.094], [0.717, 1.18, 5.655], [1.907, 4.75, 12.002], [3.995, 2.358, 6.723], [5.842, 6.102, 6.762], [2.51, 2.918, 6.331], [4.596, 0.791, 9.106], [4.61, 0.93, 10.677], [0.59, 2.769, 8.077], [10.373, 3.712, 5.78], [2.574, 9.578, 11.18], [10.183, 8.895, 5.432], [6.948, 7.813, 11.501], [5.979, 1.786, 12.895], [5.907, 5.864, 10.205], [9.77, 5.067, 22.549], [8.01, 3.723, 20.332], [7.995, 5.147, 18.796], [2.787, 9.262, 18.625], [1.021, 0.932, 22.842], [6.27, 8.84, 23.939], [2.766, 3.594, 23.942], [6.27, 10.314, 22.55], [7.983, 4.776, 16.83], [9.724, 2.56, 20.214], [6.269, 2.342, 22.357], [0.98, 1.194, 20.709], [4.488, 8.989, 20.584], [4.518, 2.297, 24.314], [1.02, 2.302, 24.315], [4.554, 1.205, 20.717], [6.301, 2.573, 20.218], [9.769, 3.596, 23.942], [2.771, 10.317, 22.556], [9.785, 7.787, 20.212], [6.266, 3.592, 23.941], [2.78, 3.971, 18.745], [1.02, 7.55, 24.315], [9.773, 8.845, 23.944], [4.497, 10.426, 19.2], [2.77, 2.344, 22.356], [4.549, 6.464, 20.66], [4.519, 0.93, 22.841], [4.517, 6.178, 22.835], [8.031, 10.325, 18.696], [6.273, 7.59, 22.352], [10.044, 9.18, 18.614], [8.015, 2.297, 24.313], [1.068, 10.419, 19.184], [6.294, 6.524, 18.649], [2.773, 2.632, 20.256], [8.02, 7.547, 24.308], [1.019, 6.183, 22.839], [6.287, 7.81, 20.224], [1.016, 4.744, 24.368], [8.034, 6.476, 20.645], [1.008, 3.7, 20.482], [2.739, 6.496, 18.789], [4.518, 4.738, 24.363], [1.07, 5.14, 18.99], [0.978, 6.438, 20.655], [9.776, 2.346, 22.358], [2.77, 8.842, 23.942], [8.051, 9.528, 16.906], [2.796, 6.21, 14.907], [9.768, 6.499, 18.617], [6.16, 3.974, 18.668], [8.018, 4.74, 24.364], [8.045, 8.954, 20.193], [9.772, 10.317, 22.555], [8.021, 1.201, 20.626], [2.773, 1.218, 18.754], [6.269, 5.064, 22.55], [2.773, 7.829, 20.252], [9.842, 3.962, 18.667], [4.521, 7.545, 24.308], [2.768, 7.594, 22.355], [9.78, 7.596, 22.356], [4.525, 3.714, 20.504], [8.018, 6.179, 22.837], [1.071, 8.985, 20.578], [2.766, 5.066, 22.553], [8.019, 0.928, 22.842], [4.522, 9.987, 24.366], [8.018, 9.989, 24.367], [1.022, 9.992, 24.372], [4.464, 5.188, 19.011], [1.989, 8.778, 15.299], [9.802, 1.216, 18.594], [4.209, 5.184, 16.886], [9.896, 7.875, 16.421], [4.254, 4.737, 12.886], [1.441, 2.603, 13.797], [6.051, 9.213, 18.652], [1.343, 5.035, 16.777], [6.225, 1.237, 18.6], [6.174, 8.003, 16.543], [2.326, 2.573, 10.486], [9.72, 3.079, 16.363], [5.857, 3.084, 16.376], [3.581, -0.378, 16.127]]}, "run_times": ["melt and quench of 2 cells with the learned potential PET-MAD, 64 runs (158 atoms): 1,939 to 5,186 s each on 4 vCPUs (AMD EPYC, Intel Xeon).", "r²SCAN relaxation, 123 runs (158 atoms): 122 to 1,612 s each on 16 vCPUs (AMD EPYC, Intel Xeon).", "HSE06 single point, 4 runs (158 atoms): 371 to 1,193 s each on 16 vCPUs (AMD EPYC, Intel Xeon)."]}